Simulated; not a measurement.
{"formula": "U2Ta3Ge4", "space_group": "Pnma", "property": "altermagnetism and spin splitting", "method": {"name": "r²SCAN", "program": "The DFT code and BoltzTraP2 26.3.1", "known_error": "Its classing of a given order agreed with a second analysis for all 137 antiferromagnets in our tests, and r²SCAN overstated the largest splitting by 40% in the one metal that we set against photoemission (Yang et al., arXiv:2405.12575)."}, "notes": ["These values belong to the calculated collinear order, which may well not be the real one, and another order would have others.", "The remaining notes are on the crystal's structure and ground state.", "A partly filled 5f shell has several states in r²SCAN, and a calculation can end in one that is up to 0.1 eV per atom above the lowest, with another gap and another ranking of the magnetic orders. In our tests, r²SCAN's volumes for metals with moments on uranium ran from 4% too small to 7% too large.", "The moments on uranium are the spins alone, without the orbital moment, which opposes the spin and is usually as large or larger. The real moments on uranium, and their order, may be quite different, and in many such metals they vanish.", "DFT can miss strong correlation in the 5f bands of uranium, so the real states at the Fermi level may be quite different.", "r²SCAN can give a metal moments that are too large, or that the real one lacks, and can choose the wrong order."], "values": {"is_altermagnet": true, "largest_spin_moment_within_a_sphere_μB": 2.18, "wave_type": "d", "mean_splitting_in_the_top_1_eV_of_filled_states_eV": 0.014, "mean_splitting_in_the_bottom_1_eV_of_empty_states_eV": 0.024, "largest_splitting_in_those_filled_states_eV": 0.129, "largest_spin_polarisation_of_a_current_percent": null, "is_clearly_below_other_sorts_of_order": null, "best_other_order_less_best_altermagnet_meV_per_magnetic_atom": 5.6}, "structure": {"cell": {"a": 7.017, "b": 13.503, "c": 7.18}, "sites": [["U", "8d", 0.006, 0.0924, 0.168], ["Ta", "4c", 0.1665, 0.25, 0.507], ["Ta", "8d", 0.1611, 0.6254, 0.33], ["Ge", "4c", 0.0411, 0.25, 0.8724], ["Ge", "4c", 0.3064, 0.25, 0.1367], ["Ge", "8d", 0.1701, 0.0446, 0.5404]], "relaxed_in": "r²SCAN", "starting_structure": "a calculated one from the Materials Project"}, "ground_state": {"method": "r²SCAN", "program": "dft", "energy_above_hull_meV_per_atom": 0, "magnetic_order": "antiferromagnetic"}, "notes_on_the_results": {"notes": ["In the calculated order, spins are parallel out to 3.70 Å, and opposed in all of the U–U pairs at 4.26 Å and in none at 5.38 Å. The real crystal's pattern can be another.", "It is an altermagnet, of d-wave type. No translation or inversion takes one spin's atoms to the other's, but a twofold screw rotation does. So the two spins' bands are split, with a sign that changes across two surfaces through Γ. Of the orders that were searched, the best that isn't an altermagnet lies 8.6 meV per U higher. An order that alternates from cell to cell is no altermagnet. For each of the 7 distinct ways to double the cell, the one that is most like this order was also run, with no atom moved from this order's own relaxed structure. The lowest of those, which alternates across the (010) planes, lies 5.6 meV per U higher. The energy that is given for the best other order counts the lowest of the doubled cells too.", "The splittings leave out spin–orbit coupling, and are between each band and the same band of the other spin at its k-point. A mean splitting is over a mesh of 251 k-points that is skewed to keep off the planes where symmetry allows no splitting. The largest splitting found in the top 1 eV of the filled states is 0.13 eV, between −0.03 and +0.10 eV from the Fermi level, at a point near k = (0.33, 0.37, 0.28). Bands are paired in order of energy, which understates a splitting where they cross. By BoltzTraP2, at 300 K and with one relaxation time for both spins, a current is polarised by 5% at most, which is less than the k-mesh resolves. Here k is in the reciprocal axes of the conventional cell."]}, "run_times": {"this_property": ["r²SCAN single point with band energies (36 atoms, 144 k-points, bands at 125 k-points, spin-polarised): 6.6 min on 16 vCPUs (Intel Xeon).", "BoltzTraP2, band interpolation and Boltzmann transport for one spin (36 atoms, 22 bands, 102 irreducible k-points): 3 s on 16 vCPUs (AMD EPYC).", "r²SCAN single point, 8 runs (spin-polarised): from 94 s (36 atoms, 64 k-points) to 10 min (72 atoms, 32 k-points) on 16 vCPUs, summing to 40 min.", "Together these used 13 vCPU-hours."]}}